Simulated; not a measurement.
{"formula": "Ba2ZnB6O12", "space_group": "P-1", "property": "elastic stiffness", "method": {"name": "r²SCAN, from the stresses under strains of about 1% with the atoms relaxed, at 0 K", "program": "dft", "known_error": "In our tests of r²SCAN on semiconductors and insulators without moments, the bulk modulus was typically 6% from the measured one (167 crystals), and the shear modulus 4%, mostly too high (57)."}, "notes": ["The constants are the independent ones, in Voigt's notation, with x along a and y in the plane of a and b.", "The first three moduli are a polycrystal's, as Hill's means of Reuss's and Voigt's bounds, and they give the sound speeds and the Debye temperature. The hydrostatic bulk modulus is a single crystal's, in the limit of zero pressure. The minimum conductivity is Cahill's estimate of what vibrations alone would carry in the same solid fully disordered, at high temperature, and isn't the crystal's.", "An elastically stable crystal can still have unstable vibrations.", "The remaining notes are on the crystal's structure and ground state.", "The gap in r²SCAN is typically 20 to 30% too narrow, by our tests."], "caution": "Some of these results are doubtful; see the notes after them.", "values": {"bulk_modulus_GPa": 46.3, "shear_modulus_GPa": 22.4, "young_modulus_GPa": 57.8, "poisson_ratio": 0.29, "elastically_stable": true, "elastic_constants_GPa": {"C11": 140, "C12": 60.1, "C13": 25.0, "C22": 149, "C23": 24.4, "C33": 35.3, "C44": 13.8, "C55": 9.8, "C66": 45.6, "C14": -0.2, "C15": 2.0, "C16": 2.1, "C24": -6.9, "C25": 1.3, "C26": -2.2, "C34": -2.3, "C35": -4.0, "C36": -0.9, "C45": -1.1, "C46": 1.8, "C56": 2.9}, "density_g_per_cm3": 3.82, "hydrostatic_bulk_modulus_GPa": 32.2, "bulk_modulus_bounds_GPa": [32.2, 60.4], "shear_modulus_bounds_GPa": [16.6, 28.2], "universal_anisotropy_index": 4.4, "bulk_over_shear_modulus": 2.07, "young_moduli_along_x_y_z_GPa": [106, 115, 27.0], "linear_compressibilities_along_x_y_z_per_TPa": [1.21, 1.84, 28.0], "longitudinal_sound_speed_km_per_s": 4.46, "transverse_sound_speed_km_per_s": 2.42, "mean_sound_speed_km_per_s": 2.7, "debye_temperature_K": 348, "minimum_lattice_thermal_conductivity_W_per_m_K": 0.97}, "structure": {"cell": {"a": 7.163, "b": 7.203, "c": 11.794, "alpha": 96.45, "beta": 94.33, "gamma": 119.74}, "sites": [["Ba", "2i", 0.1544, 0.3182, 0.4467], ["Ba", "2i", 0.2364, 0.4192, 0.7915], ["Zn", "2i", 0.3927, 0.8626, 0.086], ["B", "2i", 0.1226, 0.0488, 0.132], ["B", "2i", 0.1338, 0.8232, 0.8811], ["B", "2i", 0.2498, 0.4292, 0.1238], ["B", "2i", 0.2501, 0.9204, 0.3753], ["B", "2i", 0.3615, 0.8275, 0.6299], ["B", "2i", 0.4957, 0.2167, 0.6308], ["O", "2i", 0.0387, 0.3879, 0.1279], ["O", "2i", 0.0537, 0.8904, 0.3813], ["O", "2i", 0.0888, 0.9861, 0.8679], ["O", "2i", 0.1477, 0.8778, 0.1267], ["O", "2i", 0.1948, 0.6301, 0.6276], ["O", "2i", 0.2894, 0.2601, 0.1345], ["O", "2i", 0.2943, 0.7512, 0.3713], ["O", "2i", 0.3303, 0.0062, 0.6373], ["O", "2i", 0.3374, 0.86, 0.9054], ["O", "2i", 0.4127, 0.6174, 0.1072], ["O", "2i", 0.4266, 0.1296, 0.3756], ["O", "2i", 0.4612, 0.3799, 0.6265]], "relaxed_in": "r²SCAN", "starting_structure": "a measured one from the Crystallography Open Database"}, "ground_state": {"method": "r²SCAN", "program": "dft", "energy_above_hull_meV_per_atom": 11, "magnetic_order": "none"}, "notes_on_the_results": {"notes": ["The crystal is so anisotropic that its polycrystal's moduli are only a rough guide."]}, "run_times": {"this_property": ["r²SCAN relaxation in a fixed cell for the elastic constants, 13 runs (42 atoms, 40 k-points): from 31 s (5 steps) to 55 s (7 steps) on 16 vCPUs (AMD EPYC), summing to 9.4 min."]}}